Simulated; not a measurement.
{"formula": "NaCo(SO4)F·2H2O", "space_group": "P2_1/m", "property": "infrared spectrum", "method": {"name": "r²SCAN+U (U = 2.3 eV on Co), from the harmonic vibrations at Γ and the Born charges, with those charges from Berry phases, and with the electronic permittivity in HSE06", "program": "dft", "known_error": "In our tests of r²SCAN on 200 measured infrared and Raman lines of 41 crystals, half of the frequencies were within 1.6% and nine in ten within 7%, soft ones worst, but no intensity was compared with a measurement; none of those tests was on a magnet."}, "notes": ["In our tests HSE06's electronic permittivity was 5% below the measured one in MnO, and 7 to 25% below PBEsol+U's in four oxides.", "By symmetry, the optical modes are 22Ag + 17Bg, seen in Raman spectra alone; and 19Au + 23Bu, seen in infrared spectra alone.", "Only a few kinds of bond are examined in naming a mode's motion, so it may also stretch others.", "The lines are at their harmonic, transverse frequencies. Stability away from Γ wasn't calculated. Intensities are areas, averaged over directions and for a mole of the formula as it's written. A relative one has the largest as 100, and is null where symmetry forbids the line. Brackets give the direction of the field that is absorbed. Only the main shares of the kinetic energy are given.", "Harmonic stretches of bonds to H lie several per cent above the real ones.", "The remaining notes are on the crystal's structure and ground state.", "In our tests on oxides, the gap in r²SCAN with a U missed measured ones by 0.5 eV on average, and was about as often too wide as too narrow.", "r²SCAN+U can choose the wrong magnetic order, or give one to a crystal that really has none."], "values": {"infrared_active_lines": 42, "strongest_line_cm-1": 3598, "its_intensity_km_per_mol": 1726, "total_intensity_km_per_mol": 9786, "highest_polar_longitudinal_frequency_cm-1": 3636, "lines": [{"frequency_cm-1": 58, "symmetry": "Bg", "relative_intensity": null, "raman_active": true, "kinetic_energy": "O 70%, Na 27%", "motion": "turns SO₄ groups"}, {"frequency_cm-1": 66, "symmetry": "Au (∥ b)", "relative_intensity": 1, "raman_active": false, "kinetic_energy": "O 54%, Na 33%"}, {"frequency_cm-1": 89, "symmetry": "Au (∥ b)", "relative_intensity": 2, "raman_active": false, "kinetic_energy": "O 37%, Co 35%, Na 21%"}, {"frequency_cm-1": 97, "symmetry": "Ag", "relative_intensity": null, "raman_active": true, "kinetic_energy": "O 71%, S 28%", "motion": "shifts SO₄ groups"}, {"frequency_cm-1": 111, "symmetry": "Bg", "relative_intensity": null, "raman_active": true, "kinetic_energy": "O 71%, S 27%", "motion": "shifts SO₄ groups"}, {"frequency_cm-1": 117, "symmetry": "Bg", "relative_intensity": null, "raman_active": true, "kinetic_energy": "Na 51%, O 46%"}, {"frequency_cm-1": 120, "symmetry": "Ag", "relative_intensity": null, "raman_active": true, "kinetic_energy": "Na 39%, O 32%, F 22%"}, {"frequency_cm-1": 122, "symmetry": "Bu (⊥ b)", "relative_intensity": 2, "raman_active": false, "kinetic_energy": "Na 46%, O 34%"}, {"frequency_cm-1": 128, "symmetry": "Ag", "relative_intensity": null, "raman_active": true, "kinetic_energy": "F 64%, O 20%"}, {"frequency_cm-1": 131, "symmetry": "Bu (⊥ b)", "relative_intensity": 2, "raman_active": false, "kinetic_energy": "O 48%, Co 24%"}, {"frequency_cm-1": 138, "symmetry": "Au (∥ b)", "relative_intensity": 0, "raman_active": false, "kinetic_energy": "Co 61%, O 31%"}, {"frequency_cm-1": 142, "symmetry": "Ag", "relative_intensity": null, "raman_active": true, "kinetic_energy": "Na 54%, O 38%"}, {"frequency_cm-1": 151, "symmetry": "Au (∥ b)", "relative_intensity": 0, "raman_active": false, "kinetic_energy": "O 54%, Co 30%"}, {"frequency_cm-1": 156, "symmetry": "Au (∥ b)", "relative_intensity": 3, "raman_active": false, "kinetic_energy": "Co 42%, O 37%"}, {"frequency_cm-1": 162, "symmetry": "Bu (⊥ b)", "relative_intensity": 4, "raman_active": false, "kinetic_energy": "O 42%, Na 39%"}, {"frequency_cm-1": 177, "symmetry": "Bu (⊥ b)", "relative_intensity": 2, "raman_active": false, "kinetic_energy": "Co 47%, F 36%"}, {"frequency_cm-1": 188, "symmetry": "Ag", "relative_intensity": null, "raman_active": true, "kinetic_energy": "Na 44%, O 34%"}, {"frequency_cm-1": 192, "symmetry": "Bu (⊥ b)", "relative_intensity": 3, "raman_active": false, "kinetic_energy": "F 43%, Na 34%"}, {"frequency_cm-1": 193, "symmetry": "Au (∥ b)", "relative_intensity": 0, "raman_active": false, "kinetic_energy": "O 58%, Co 22%"}, {"frequency_cm-1": 197, "symmetry": "Bg", "relative_intensity": null, "raman_active": true, "kinetic_energy": "O 75%, H 15%", "motion": "shifts H₂O groups"}, {"frequency_cm-1": 204, "symmetry": "Ag", "relative_intensity": null, "raman_active": true, "kinetic_energy": "O 76%"}, {"frequency_cm-1": 209, "symmetry": "Bg", "relative_intensity": null, "raman_active": true, "kinetic_energy": "O 80%"}, {"frequency_cm-1": 228, "symmetry": "Bu (⊥ b)", "relative_intensity": 0, "raman_active": false, "kinetic_energy": "O 54%, Co 17%", "motion": "shifts H₂O groups"}, {"frequency_cm-1": 239, "symmetry": "Au (∥ b)", "relative_intensity": 3, "raman_active": false, "kinetic_energy": "O 77%", "motion": "shifts H₂O groups"}, {"frequency_cm-1": 243, "symmetry": "Bg", "relative_intensity": null, "raman_active": true, "kinetic_energy": "O 91%"}, {"frequency_cm-1": 248, "symmetry": "Ag", "relative_intensity": null, "raman_active": true, "kinetic_energy": "O 64%", "motion": "shifts H₂O groups"}, {"frequency_cm-1": 250, "symmetry": "Bu (⊥ b)", "relative_intensity": 7, "raman_active": false, "kinetic_energy": "Co 46%, O 36%"}, {"frequency_cm-1": 262, "symmetry": "Ag", "relative_intensity": null, "raman_active": true, "kinetic_energy": "O 75%", "motion": "shifts H₂O groups"}, {"frequency_cm-1": 271, "symmetry": "Au (∥ b)", "relative_intensity": 3, "raman_active": false, "kinetic_energy": "O 79%, Co 16%"}, {"frequency_cm-1": 285, "symmetry": "Bu (⊥ b)", "relative_intensity": 9, "raman_active": false, "kinetic_energy": "O 83%", "motion": "shifts H₂O groups"}, {"frequency_cm-1": 296, "symmetry": "Bu (⊥ b)", "relative_intensity": 0, "raman_active": false, "kinetic_energy": "O 43%, Na 30%"}, {"frequency_cm-1": 301, "symmetry": "Ag", "relative_intensity": null, "raman_active": true, "kinetic_energy": "F 61%, Na 24%"}, {"frequency_cm-1": 332, "symmetry": "Bg", "relative_intensity": null, "raman_active": true, "kinetic_energy": "O 86%", "motion": "shifts H₂O groups"}, {"frequency_cm-1": 363, "symmetry": "Bu (⊥ b)", "relative_intensity": 3, "raman_active": false, "kinetic_energy": "F 53%, Co 41%", "motion": "stretches Co–F"}, {"frequency_cm-1": 367, "symmetry": "Ag", "relative_intensity": null, "raman_active": true, "kinetic_energy": "O 81%", "motion": "shifts H₂O groups"}, {"frequency_cm-1": 378, "symmetry": "Au (∥ b)", "relative_intensity": 0, "raman_active": false, "kinetic_energy": "O 66%, Co 28%", "motion": "shifts H₂O groups"}, {"frequency_cm-1": 389, "symmetry": "Bu (⊥ b)", "relative_intensity": 5, "raman_active": false, "kinetic_energy": "O 65%, Co 28%", "motion": "shifts H₂O groups"}, {"frequency_cm-1": 426, "symmetry": "Bg", "relative_intensity": null, "raman_active": true, "kinetic_energy": "F 57%, O 35%", "motion": "stretches Co–F"}, {"frequency_cm-1": 447, "symmetry": "Ag", "relative_intensity": null, "raman_active": true, "kinetic_energy": "O 98%", "motion": "bends SO₄ groups"}, {"frequency_cm-1": 453, "symmetry": "Au (∥ b)", "relative_intensity": 9, "raman_active": false, "kinetic_energy": "F 51%, O 34%", "motion": "stretches Co–F"}, {"frequency_cm-1": 458, "symmetry": "Bu (⊥ b)", "relative_intensity": 0, "raman_active": false, "kinetic_energy": "O 96%", "motion": "bends SO₄ groups"}, {"frequency_cm-1": 461, "symmetry": "Au (∥ b)", "relative_intensity": 3, "raman_active": false, "kinetic_energy": "O 62%, F 26%", "motion": "bends SO₄ groups"}, {"frequency_cm-1": 468, "symmetry": "Bg", "relative_intensity": null, "raman_active": true, "kinetic_energy": "O 69%, F 28%", "motion": "bends SO₄ groups"}, {"frequency_cm-1": 504, "symmetry": "Au (∥ b)", "relative_intensity": 20, "raman_active": false, "kinetic_energy": "H 88%", "motion": "turns H₂O groups"}, {"frequency_cm-1": 511, "symmetry": "Bg", "relative_intensity": null, "raman_active": true, "kinetic_energy": "H 66%, O 21%", "motion": "turns H₂O groups"}, {"frequency_cm-1": 593, "symmetry": "Bu (⊥ b)", "relative_intensity": 14, "raman_active": false, "kinetic_energy": "O 58%, H 25%, S 16%", "motion": "bends SO₄ groups"}, {"frequency_cm-1": 594, "symmetry": "Ag", "relative_intensity": null, "raman_active": true, "kinetic_energy": "O 61%, H 20%, S 18%", "motion": "bends SO₄ groups"}, {"frequency_cm-1": 601, "symmetry": "Ag", "relative_intensity": null, "raman_active": true, "kinetic_energy": "O 74%, S 21%", "motion": "bends SO₄ groups"}, {"frequency_cm-1": 602, "symmetry": "Bu (⊥ b)", "relative_intensity": 12, "raman_active": false, "kinetic_energy": "O 69%, S 21%", "motion": "bends SO₄ groups"}, {"frequency_cm-1": 615, "symmetry": "Au (∥ b)", "relative_intensity": 0, "raman_active": false, "kinetic_energy": "O 70%, S 19%", "motion": "bends SO₄ groups"}, {"frequency_cm-1": 639, "symmetry": "Bg", "relative_intensity": null, "raman_active": true, "kinetic_energy": "O 65%, H 22%", "motion": "bends SO₄ groups"}, {"frequency_cm-1": 664, "symmetry": "Ag", "relative_intensity": null, "raman_active": true, "kinetic_energy": "H 77%, O 16%", "motion": "turns H₂O groups"}, {"frequency_cm-1": 670, "symmetry": "Bu (⊥ b)", "relative_intensity": 5, "raman_active": false, "kinetic_energy": "H 63%, O 31%", "motion": "turns H₂O groups"}, {"frequency_cm-1": 698, "symmetry": "Bg", "relative_intensity": null, "raman_active": true, "kinetic_energy": "H 89%", "motion": "turns H₂O groups"}, {"frequency_cm-1": 702, "symmetry": "Au (∥ b)", "relative_intensity": 10, "raman_active": false, "kinetic_energy": "H 82%, O 16%", "motion": "turns H₂O groups"}, {"frequency_cm-1": 743, "symmetry": "Bg", "relative_intensity": null, "raman_active": true, "kinetic_energy": "H 92%", "motion": "turns H₂O groups"}, {"frequency_cm-1": 749, "symmetry": "Ag", "relative_intensity": null, "raman_active": true, "kinetic_energy": "H 78%, O 21%", "motion": "turns H₂O groups"}, {"frequency_cm-1": 774, "symmetry": "Bu (⊥ b)", "relative_intensity": 44, "raman_active": false, "kinetic_energy": "H 87%", "motion": "turns H₂O groups"}, {"frequency_cm-1": 792, "symmetry": "Ag", "relative_intensity": null, "raman_active": true, "kinetic_energy": "H 97%", "motion": "turns H₂O groups"}, {"frequency_cm-1": 830, "symmetry": "Au (∥ b)", "relative_intensity": 0, "raman_active": false, "kinetic_energy": "H 96%", "motion": "turns H₂O groups"}, {"frequency_cm-1": 880, "symmetry": "Bu (⊥ b)", "relative_intensity": 4, "raman_active": false, "kinetic_energy": "H 88%", "motion": "turns H₂O groups"}, {"frequency_cm-1": 965, "symmetry": "Bu (⊥ b)", "relative_intensity": 4, "raman_active": false, "kinetic_energy": "O 92%", "motion": "stretches S–O symmetrically"}, {"frequency_cm-1": 967, "symmetry": "Ag", "relative_intensity": null, "raman_active": true, "kinetic_energy": "O 96%", "motion": "stretches S–O symmetrically"}, {"frequency_cm-1": 1031, "symmetry": "Bu (⊥ b)", "relative_intensity": 55, "raman_active": false, "kinetic_energy": "O 55%, S 40%", "motion": "stretches S–O antisymmetrically"}, {"frequency_cm-1": 1048, "symmetry": "Ag", "relative_intensity": null, "raman_active": true, "kinetic_energy": "O 54%, S 41%", "motion": "stretches S–O antisymmetrically"}, {"frequency_cm-1": 1062, "symmetry": "Au (∥ b)", "relative_intensity": 42, "raman_active": false, "kinetic_energy": "O 55%, S 44%", "motion": "stretches S–O antisymmetrically"}, {"frequency_cm-1": 1097, "symmetry": "Bg", "relative_intensity": null, "raman_active": true, "kinetic_energy": "O 54%, S 44%", "motion": "stretches S–O antisymmetrically"}, {"frequency_cm-1": 1202, "symmetry": "Ag", "relative_intensity": null, "raman_active": true, "kinetic_energy": "O 56%, S 43%", "motion": "stretches S–O antisymmetrically"}, {"frequency_cm-1": 1209, "symmetry": "Bu (⊥ b)", "relative_intensity": 26, "raman_active": false, "kinetic_energy": "O 56%, S 42%", "motion": "stretches S–O antisymmetrically"}, {"frequency_cm-1": 1601, "symmetry": "Au (∥ b)", "relative_intensity": 3, "raman_active": false, "kinetic_energy": "H 94%", "motion": "bends H₂O groups"}, {"frequency_cm-1": 1642, "symmetry": "Bu (⊥ b)", "relative_intensity": 9, "raman_active": false, "kinetic_energy": "H 94%", "motion": "bends H₂O groups"}, {"frequency_cm-1": 1676, "symmetry": "Bg", "relative_intensity": null, "raman_active": true, "kinetic_energy": "H 94%", "motion": "bends H₂O groups"}, {"frequency_cm-1": 1710, "symmetry": "Ag", "relative_intensity": null, "raman_active": true, "kinetic_energy": "H 94%", "motion": "bends H₂O groups"}, {"frequency_cm-1": 3436, "symmetry": "Au (∥ b)", "relative_intensity": 45, "raman_active": false, "kinetic_energy": "H 95%", "motion": "stretches O–H"}, {"frequency_cm-1": 3444, "symmetry": "Bg", "relative_intensity": null, "raman_active": true, "kinetic_energy": "H 95%", "motion": "stretches O–H"}, {"frequency_cm-1": 3462, "symmetry": "Bu (⊥ b)", "relative_intensity": 56, "raman_active": false, "kinetic_energy": "H 96%", "motion": "stretches O–H symmetrically"}, {"frequency_cm-1": 3475, "symmetry": "Ag", "relative_intensity": null, "raman_active": true, "kinetic_energy": "H 93%", "motion": "stretches O–H"}, {"frequency_cm-1": 3522, "symmetry": "Bg", "relative_intensity": null, "raman_active": true, "kinetic_energy": "H 94%", "motion": "stretches O–H"}, {"frequency_cm-1": 3524, "symmetry": "Au (∥ b)", "relative_intensity": 53, "raman_active": false, "kinetic_energy": "H 93%", "motion": "stretches O–H"}, {"frequency_cm-1": 3545, "symmetry": "Ag", "relative_intensity": null, "raman_active": true, "kinetic_energy": "H 95%", "motion": "stretches O–H"}, {"frequency_cm-1": 3598, "symmetry": "Bu (⊥ b)", "relative_intensity": 100, "raman_active": false, "kinetic_energy": "H 93%", "motion": "stretches O–H antisymmetrically"}]}, "structure": {"cell": {"a": 5.695, "b": 7.279, "c": 7.184, "beta": 113.67}, "sites": [["Na", "2e", 0.3763, 0.25, 0.805], ["Co", "2a", 0, 0, 0], ["H", "4f", 0.2974, 0.5904, 0.3777], ["H", "4f", 0.4244, 0.0715, 0.3065], ["S", "2e", 0.8522, 0.25, 0.3058], ["O", "2e", 0.1159, 0.25, 0.4557], ["O", "2e", 0.6688, 0.25, 0.4093], ["O", "4f", 0.2067, 0.5838, 0.8266], ["O", "4f", 0.3319, 0.5449, 0.2634], ["F", "2e", 0.1423, 0.25, 0.9887]], "relaxed_in": "r²SCAN+U (U = 2.3 eV on Co)", "starting_structure": "a measured one, of the deuterated compound, from the Crystallography Open Database"}, "ground_state": {"method": "r²SCAN+U", "program": "dft", "energy_above_hull_meV_per_atom": 0, "magnetic_order": "antiferromagnetic"}, "notes_on_the_results": {"notes": ["The Born charges, as means over directions and each element's atoms, are 1.16 for Na, 2.16 for Co, 0.60 for H, 3.47 for S, −1.34 for O and −1.10 for F. A line's dipole needn't follow from the mean Born charges, since their principal values run from 0.28 to 1.13 for H, from −2.71 to −0.74 for O and from −1.64 to −0.74 for F."]}, "run_times": {"this_property": ["r²SCAN+U finite-difference Γ-point phonons with their ground state (56 atoms, 24 k-points, spin-polarised): 37 min on 16 vCPUs (AMD EPYC).", "r²SCAN+U single point with Berry-phase polarisation, 48 runs (56 atoms, 48 k-points, spin-polarised): 22 s to 2.0 min each on 16 vCPUs (AMD EPYC), summing to 66 min.", "HSE06 single point (56 atoms, 6 k-points, spin-polarised): 59 s on 16 vCPUs (AMD EPYC).", "HSE06 DFPT permittivity and Born charges with their ground state (56 atoms, 6 k-points, further k-points of its own for the field's response, spin-polarised): 6.9 min on 32 vCPUs (AMD EPYC).", "Together these used 31 vCPU-hours."]}}